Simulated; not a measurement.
{"formula": "SnGe3", "space_group": "P-4m2", "property": "core-level shift in X-ray photoemission", "of": {"line": "Ge 3d", "reference": "germanium, in space group 227"}, "method": {"name": "r²SCAN without spin–orbit coupling, with a core electron lifted to the Fermi level on one atom in a supercell of 32 atoms, and the valence electrons relaxed (ΔSCF). Our own script subtracts the reference crystal's result", "program": "VASP 6.6.1, with our DFT code and pydefect 0.10.1 for a charged supercell's images", "known_error": "In our tests on 43 lines of metals it missed the measured shifts by 0.3 eV on average, and Pd's and Pt's in intermetallics were about 0.6 too high."}, "notes": ["The reference is counted from its valence band's top, so the shift is higher than it would be from its Fermi level, by up to its gap. The reference's hole is corrected for its periodic images, and that is subtracted with it.", "The sites of Ge are numbered as the structure lists them, and a value without a site is the mean over its atoms.", "A positive shift is a higher binding energy than the reference's. The initial-state part is from the level's depth in the ground state, and the screening part is positive where the hole is screened less well than in the reference. Satellites, vibrations and surfaces are left out.", "The level's depth is from the crystal's own cell, and the screening part from two runs of the supercell with the same settings, with the hole and without. There the hole's atom is a species of its own, and the others may have softer PAW files.", "The reference was calculated at its measured structure.", "The remaining notes are on the crystal's structure and ground state.", "r²SCAN puts grey tin, the reference for Sn, about 0.1 eV per atom too far below white tin, the metal (against the real difference in Mehl et al., arXiv:2010.07168). So a metal's formation energy can be about 0.1 eV too high for each Sn atom, as our fit to measured intermetallics also finds, with a wide scatter. That changes its energy above the hull only where elemental Sn is a competing phase."], "caution": "The crystal's structure or ground state is in some doubt; see the notes after the results.", "values": {"binding_energy_from_the_fermi_level_eV": 29.48, "binding_energy_shift_eV": 0.12, "initial_state_part_eV": 0.11, "screening_part_eV": 0.01, "binding_energy_from_the_fermi_level_by_site_eV": {"Ge1": 29.61, "Ge2": 29.42}, "binding_energy_shift_by_site_eV": {"Ge1": 0.25, "Ge2": 0.06}, "initial_state_part_by_site_eV": {"Ge1": 0.28, "Ge2": 0.03}, "screening_part_by_site_eV": {"Ge1": -0.02, "Ge2": 0.02}, "counted_from": "the Fermi level", "reference_counted_from": "the valence band's top"}, "structure": {"cell": {"a": 4.17, "c": 5.929}, "sites": [["Sn", "1a", 0, 0, 0], ["Ge", "1c", 0.5, 0.5, 0.5], ["Ge", "2g", 0, 0.5, 0.2675]], "relaxed_in": "r²SCAN", "starting_structure": "an ordered model of a disordered alloy, made by putting other elements into a structure from the Materials Project or the Crystallography Open Database and relaxing it with the learned potential PET-OMat"}, "ground_state": {"method": "r²SCAN", "program": "our DFT code", "energy_above_hull_meV_per_atom": 48, "magnetic_order": "none"}, "notes_on_the_results": {"notes": ["The supercell has few carriers with which to screen the hole at Ge1 and Ge2, and its Fermi level rises by 0.3 eV, so the energy may be too high by up to that much.", "The remaining notes are on the crystal's structure and ground state.", "The ground state's bands, in r²SCAN, touch or overlap only slightly, and that functional can close a real gap."]}, "run_times": {"this_property": ["Our DFT code, r²SCAN DFPT permittivity and Born charges with their ground state (2 atoms, 9×9×9 k-mesh, 9×9×9 k-mesh for the density and further k-points of its own for the field's response): 6 s on 4 vCPUs (AMD EPYC).", "pydefect, image-charge correction: 3 s on 4 vCPUs (AMD EPYC).", "Its runs, timed or not, include those on its reference."]}}